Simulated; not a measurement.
{"formula": "Ba2CaTeO6", "space_group": "Fm-3m", "property": "point defect", "of": {"defect": "Ca on Ba's site"}, "method": {"name": "DD-RSH-CAM supercell at one k-point, with the atoms held where r²SCAN left them after a search in PBEsol, and corrected for its size", "program": "VASP 6.6.1, with our DFT code for the band gap and the permittivities, and pydefect 0.10.1 for the correction", "known_error": "This sort of defect wasn't checked systematically, but donors' levels deeper than 0.1 eV were 0.4 eV from measured ones on average, and anion vacancies' 0.2 eV."}, "notes": ["An electron that might trap itself beside it wasn't sought. This Ca has its usual valence at a charge of 0, so at −2 the last electrons may be trapped on the host's atoms beside it. This Ca has no valence electron left to give once the defect's charge is 0, so at +2 the further holes are on the host's atoms. Only the nearest neighbours are listed, so longer bonds may be left out.", "The remaining notes are on the crystal's structure and ground state.", "The gap in r²SCAN is typically 20 to 30% too narrow, by our tests."], "caution": "Some of these results are doubtful; see the notes after them.", "values": {"host_band_gap_eV": 6.89, "stable_charges": [2, 1, 0, -2], "transition_levels": [{"charges": "+2/+1", "above_valence_band_eV": 1.16, "below_conduction_band_eV": 5.73}, {"charges": "+1/0", "above_valence_band_eV": 1.37, "below_conduction_band_eV": 5.52}, {"charges": "0/-2", "above_valence_band_eV": 5.93, "below_conduction_band_eV": 0.96}]}, "structure": {"cell": {"a": 8.409}, "sites": [["Ba", "8c", 0.25, 0.25, 0.25], ["Ca", "4a", 0, 0, 0], ["Te", "4b", 0.5, 0.5, 0.5], ["O", "24e", 0.2705, 0, 0]], "relaxed_in": "r²SCAN", "starting_structure": "a calculated one from the Materials Project"}, "ground_state": {"method": "r²SCAN", "program": "our DFT code", "energy_above_hull_meV_per_atom": 0, "magnetic_order": "none"}, "notes_on_the_results": {"notes": ["Charges from +2 to −2 were calculated, in a supercell of 60 atoms whose images lie 10.3 Å apart. There, at one mean-value k-point, away from Γ, VASP relaxed 18 defect structures with PBEsol, and then, with r²SCAN, the best at each charge that the defect held. A relaxation stops, often at its first step in the second functional, once it is predicted to gain under 4 meV more in the first or 8 meV in the second, and that gain is counted. One that runs out of steps may have up to 50 meV left. The size correction (after Kumagai and Oba) uses a static permittivity of 17.1.", "VASP then ran DD-RSH-CAM on five of the defect's structures and on the perfect cell, with the atoms held. Those are the states that were stable in r²SCAN or might become so, and the hybrid hasn't tested any other charge. The valence-band top is the perfect cell's highest level, moved by r²SCAN's step from its k-point to the true top, and the gap of 6.9 eV is DD-RSH-CAM's by our DFT code. These values leave out spin–orbit coupling, which hardly changes the ground state's gap. DD-RSH-CAM's share of exact exchange falls from 100% at short range to 27% at long range, which is the inverse of the crystal's electronic permittivity, and is half way between at 0.3 Å.", "As the Fermi level rises through the gap, the defect's charge goes from +2 to +1, then 0, then −2. (+2/+1) lies 1.16 eV above the valence-band top and 5.73 eV below the conduction-band bottom. (+1/0) lies 1.37 eV above the valence-band top and 5.52 eV below the conduction-band bottom. (0/−2) lies 5.93 eV above the valence-band top and 0.96 eV below the conduction-band bottom. It takes more than one electron at once (negative U), and there the charge −1 lies 0.44 eV higher.", "Counting from the valence-band top, the study from r²SCAN's energies, in HSE06's gap of 5.2 eV, has (+1/0) at 0.64 eV; (0/−2) at 4.62 eV. That puts (+1/0) 4.58 eV and (0/−2) 0.60 eV below HSE06's conduction-band bottom. That study's energy at a charge of +1 isn't plain r²SCAN's, whose self-interaction tends to spread a carrier. The trapped hole's energy is taken from its orbital, as calculated in the same structure without that carrier.", "At a charge of 0, it has 8 O at 2.49 to 3.01 Å, where Ba had 12 O at 2.98 Å (of which 4 O are now 3.45 Å away), and lies 0.5 Å off the site. At a charge of +1, with one unpaired electron and 88% of the atoms' spin on two O, it has 9 O at 2.50 to 3.17 Å, where Ba had 12 O at 2.98 Å (of which 3 O are now 3.34 to 3.62 Å away), and lies 0.5 Å off the site. At a charge of −2, it has 8 O at 2.30 to 3.12 Å, where Ba had 12 O at 2.98 Å (of which 4 O are now 3.25 to 3.44 Å away), and lies 0.3 Å off the site. At a charge of +2, it has 9 O at 2.52 to 3.05 Å, where Ba had 12 O at 2.98 Å (of which 3 O are now 3.32 to 3.52 Å away), and lies 0.5 Å off the site, and 2 O atoms have moved 0.8 to 0.9 Å towards the defect's site, and two O have formed a bond of 1.54 Å.", "At a charge of +1, DD-RSH-CAM leaves a force of 0.9 eV/Å, net of any in the perfect cell, on an atom, so that state might gain up to some tenths of an eV by relaxing. With self-interaction taken out, the study in r²SCAN traps a hole 0.64 eV from the valence-band top, at a charge of +1. Methods can differ by half an eV or more on such a carrier, even on one structure.", "The charge +1 is stable by only 0.11 eV, which is within this method's error, so it may not be stable at all. In the study in r²SCAN, the last hole at a charge of +2 is bound hardly more deeply, if at all, than one that traps itself in the perfect crystal, which gains 0.47 eV with its self-interaction avoided. So it may belong or pass to the host, and that charge may not be stable. In the study in r²SCAN, the last electron at a charge of −2 is bound hardly more deeply, if at all, than one that traps itself in the perfect crystal, which gains 0.78 eV with its self-interaction avoided. So it may belong or pass to the host, and that charge may not be stable. In our tests on nine oxides of Zn, Cd or main-group metals, DD-RSH-CAM's gap was always wider than the measured one, by 0.7 eV on average. So this gap may be too wide, and levels may lie nearer one edge or both than is given."]}, "run_times": {"this_property": ["Our DFT code, r²SCAN DFPT permittivity and Born charges with their ground state (10 atoms, 4×4×4 k-mesh, further k-points of its own for the field's response): 14 s on 4 vCPUs (Intel Xeon 6975P-C).", "Our DFT code, RPA@r²SCAN dielectric matrix at one q-point with its ground state (10 atoms, 4 k-points, 1,334 empty bands, 150 eV screening cutoff): 6 s on 16 vCPUs (AMD EPYC).", "Our DFT code, DD-RSH-CAM single point (10 atoms, 4×4×4 k-mesh): 17 s on 16 vCPUs (Intel Xeon).", "Our DFT code, DD-RSH-CAM's screened stand-in single point with band energies (10 atoms, 4×4×4 k-mesh, bands at 1 k-point): 13 s on 16 vCPUs (AMD EPYC).", "Our DFT code, HSE06 single point with band energies (10 atoms, 4×4×4 k-mesh, bands at 1 k-point): 30 s on 16 vCPUs (AMD EPYC).", "Our DFT code, r²SCAN single point with band energies (10 atoms, 5×5×5 k-mesh, bands at 4 k-points): 4 s on 4 vCPUs (AMD EPYC).", "Our DFT code, r²SCAN DFPT Γ-point phonons, permittivity and Born charges with their ground state (10 atoms, 4×4×4 k-mesh, further k-points of its own for the field's response): 63 s on 4 vCPUs (Intel Xeon Platinum 8488C).", "pydefect, finite-size charge corrections, 33 runs: 2 to 4 s each on 4 vCPUs, summing to 76 s.", "Its runs, timed or not, include those on the perfect crystal, and the semilocal search for the defect's structures."]}}